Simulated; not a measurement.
{"formula": "Cu11Ga3", "space_group": "Amm2", "property": "Bader charges", "method": {"name": "r²SCAN, with Bader's analysis of the density", "program": "our DFT code", "known_error": "In our tests on over 100 crystals, our DFT code's and VASP's mean charges of an element differed by 0.01 e in the median, and by about 0.3 e at most, in perchlorates, where our DFT code's match a calculation with all the electrons."}, "notes": ["A Bader charge is not an oxidation state: in a salt it's usually smaller, and in an alloy it also counts how the atoms share the space.", "Our own script averages the atoms' charges, and gives any maximum of the density on a bond between two like atoms of a non-metal or metalloid to those atoms.", "Electrons between the atoms, as in an electride, count as an atom's unless the density has a maximum there."], "structure": {"cell": {"a": 4.19, "b": 18.027, "c": 4.456}, "sites": [["Cu", "2a", 0, 0, 0], ["Cu", "4d", 0, 0.0714, 0.4991], ["Cu", "4d", 0, 0.2141, 0.5061], ["Cu", "4e", 0.5, 0.0715, 0.1686], ["Cu", "4e", 0.5, 0.144, 0.6672], ["Cu", "4e", 0.5, 0.2144, 0.1703], ["Ga", "2b", 0.5, 0, 0.6647], ["Ga", "4d", 0, 0.1445, 0.005]], "relaxed_in": "r²SCAN", "starting_structure": "a calculated one, made by putting other elements into a structure from the Materials Project or the Crystallography Open Database and relaxing it with the learned potential PET-OMat"}, "values": {"mean_charges_e": {"Cu": -0.07, "Ga": 0.24}, "mean_basin_volumes_Å3": {"Cu": 11.8, "Ga": 12.7}}, "ground_state": {"method": "r²SCAN", "program": "our DFT code", "energy_above_hull_meV_per_atom": 0, "magnetic_order": "none"}, "run_times": {"this_property": ["Our DFT code, r²SCAN single point with Bader charges (14 atoms, 512 k-points): 23 s on 16 vCPUs (AMD EPYC)."]}}